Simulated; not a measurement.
{"formula": "Cs4UO5", "space_group": "I4/m", "property": "relaxed structure and formation energy", "method": {"name": "r²SCAN", "program": "dft", "known_error": "On compounds of Pa to Cm in our tests, with or without rVV10, it missed over 50 measured formation enthalpies by 0.07 to 0.08 eV per atom and 147 volumes by 2.2% on average. Its competing phases and elements may have used any of our builds. Put on one zero, their energies agreed within 0.13 meV per atom in nine of ten, but about one magnetic run in fifty ended in another state."}, "notes": ["The values with spin–orbit coupling rest on a further run, with no atom moved. All the others leave it out. With Pa to Cm we haven't tested the coupling's effect on the formation energy against measurement, and it can differ much between functionals and between programs.", "The hull is built from a list of measured and predicted phases of these elements, in the same method. Most of those were relaxed by a learned potential and then loosely by DFT, which in a few left the potential's cell as it was.", "In our tests the cohesive energies of Th to Cm missed by up to 1 eV per atom.", "A label such as O1 counts that element's sites, in the structure's order.", "The formation energy is relative to bcc Cs, α-U and O₂ molecules.", "Uranium has no stable isotope, so this crystal is radioactive.", "Where empty 5f levels set the gap, that in r²SCAN can be far narrower than a hybrid functional's, and we haven't tested it against measurement.", "With spin–orbit coupling a gap in r²SCAN is usually too narrow, so it needn't be nearer the real one than the gap without."], "values": {"formation_energy_eV_per_atom": -2.333, "energy_above_hull_meV_per_atom": 81, "cohesive_energy_eV_per_atom": 4.57, "band_gap_eV": 2.3, "gap_is_direct": false, "least_direct_gap_eV": 2.34, "density_g_per_cm3": 5.96, "volume_Å3_per_atom": 23.67, "magnetic_order": "none", "formation_energy_with_spin_orbit_eV_per_atom": -2.354, "band_gap_with_spin_orbit_eV": 2.06, "least_direct_gap_with_spin_orbit_eV": 2.14, "dimensions_of_bonding": 3, "is_polar": false, "nearest_neighbours_Å": {"U–O": 2.0, "Cs–O": 2.79}, "neighbours": {"Cs": "5 O at 2.79 to 3.17 Å", "U": "6 O (4 at 2.00 and 2 at 2.55 Å) [UO₆ octahedron, uneven bonds]", "O1": "2 U at 2.55 Å (180° apart) and 4 Cs at 3.14 Å", "O2": "1 U at 2.00 Å and 4 Cs (2 at 2.79, 1 at 3.07 and 1 at 3.17 Å)"}, "shortest_distances_of_other_pairs_Å": {"Cs–Cs": 3.86}, "lowest_mixture_of_other_formulas": [{"formula": "Cs6UO6", "space_group": "R-3", "share_of_atoms": 0.65, "formation_energy_eV_per_atom": -2.146, "structure_is_by_analogy": true}, {"formula": "Cs2UO4", "space_group": "I4/mmm", "share_of_atoms": 0.35, "formation_energy_eV_per_atom": -2.839, "structure_is_from": "the Materials Project"}], "energy_above_that_mixture_meV_per_atom": 55}, "structure": {"cell": {"a": 9.639, "c": 5.095}, "sites": [["Cs", "8h", 0.1938, 0.3899, 0], ["U", "2a", 0, 0, 0], ["O", "2b", 0, 0, 0.5], ["O", "8h", 0.0716, 0.8051, 0]], "relaxed_in": "r²SCAN", "before_relaxation": {"source": "a guess, made by putting other elements into another crystal's structure, and relaxing or resizing it with learned potentials", "left_out_as_compressed": true, "compared_with": "the relaxed cell, which is over 3% larger"}}, "notes_on_the_results": {"notes": ["DFT reaches this structure both by itself and after a learned potential has taken the relaxation's first steps. No distortion of lower symmetry was looked for, except any that an order of spins or orbitals brings, so the crystal may be unstable against one.", "Through its 6 O, U shares corners with 2 U (U–O–U 180°). That count leaves out Cs.", "The crystal lies 81 meV per atom above another structure of this formula, one from our own calculations in space group I4/m too but with its atoms arranged differently. That structure has a formation energy of −2.414 eV per atom and 26.1 Å³ per atom, and is listed with 10 atoms in its primitive cell. On its own mesh of k-points, that structure's gap is 2.4 eV in r²SCAN.", "No moments survive from a start with parallel spins.", "The band gap is indirect, from the zone-boundary point k = (0.5, 0.5, 0) to a point near k = (0.02, 0.97, 0.34). The least direct gap lies at the zone-boundary point k = (0.5, 0.5, 0). Here k is in the reciprocal axes of the conventional cell."]}, "run_times": {"relaxation_and_ground_state": ["The learned potential PET-OMat, first guess at the structure, which DFT may not use (10 atoms): 12 s on 4 vCPUs (AMD EPYC).", "r²SCAN single point, 4 runs (10 atoms): from 10 s (24 k-points) to 27 s (160 k-points) on 4 vCPUs (Intel Xeon), summing to 79 s.", "r²SCAN relaxation, 2 runs (10 atoms): 46 s (45 k-points, 5 steps) and 49 s (32 k-points, 6 steps) on 4 vCPUs (Intel Xeon).", "r²SCAN single point with band energies, 2 runs (10 atoms, 45 k-points): 25 s (bands at 37 k-points) and 30 s (bands at 43 k-points) on 4 vCPUs (Intel Xeon).", "r²SCAN+SOC single point with band energies, 2 runs (10 atoms, 24 k-points): 5 s (bands at 11 k-points) and 7 s (with a search for the band edges over many further k-points) on 16 vCPUs (AMD EPYC).", "Together these used 19 vCPU-minutes."]}}